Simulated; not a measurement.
{"formula": "BaMgGe", "space_group": "P4/nmm", "property": "optical response and colour of a metal", "method": {"name": "r²SCAN", "program": "dft", "known_error": "In our tests on 21 metals, its reflectance near 633 nm missed the measured one by 4 percentage points in the median, but by 19 to 28 in copper, TiN and AuAl₂, and in an earlier test by 38 in VN."}, "notes": ["The spectrum is that of independent particles, without local fields or spin–orbit coupling. The free electrons' damping isn't calculated, but taken as 0.1 eV. The transitions between bands are smeared by 0.1 eV, and their lifetimes, which would smooth peaks and dips, are left out.", "A reflectance is a flat surface's at normal incidence, and the colour is that of its mirror reflection in daylight. They and ε are means over polarisations. The film is free-standing and has that mean ε, and the sunlight is AM1.5G. The sphere is far smaller than the wavelength, and a value for a range is a mean over photon energy. The dip is the lowest clear local minimum from 390 to 750 nm, and its place is only rough."], "caution": "Some of these results are doubtful; see the notes after them.", "values": {"unscreened_plasma_energy_of_free_electrons_eV": null, "polarisation_of_plasmon_and_onset": "none, as they are those of the mean ε", "lowest_plasmon_eV": null, "interband_onset_eV": null, "reflectance_percent": {"450 nm": 46, "550 nm": 51, "633 nm": 50, "650 nm": 50}, "permittivity_at_633_nm": {"ε1": 18, "ε2": 21}, "dip_in_reflectance": {"wavelength_nm": 440, "reflectance_percent": 46}, "interband_ε2": {"0.5 eV": 7.3, "0.75 eV": 4.3, "1 eV": 3.9, "1.25 eV": 5.1, "1.5 eV": 6.0, "2 eV": 22, "3 eV": 18, "5 eV": 5.1}, "colour_CIELAB": {"L*": 76, "a*": -1, "b*": 3, "C*": 4}, "sunlight_absorbed_by_an_opaque_piece_percent": 56, "daylight_through_a_10_nm_film_percent": 20, "width_of_hyperbolic_range_eV": 0.0, "absorption_of_a_small_sphere_in_water_um2_per_um3": {"400 to 700 nm": 11, "700 to 1350 nm": 1.7}, "mean_interband_ε2_from_800_to_2500_nm": 4.9}, "structure": {"origin_choice": 2, "cell": {"a": 4.675, "c": 7.901}, "sites": [["Ba", "2c", 0.25, 0.25, 0.3378], ["Mg", "2a", 0.75, 0.25, 0], ["Ge", "2c", 0.25, 0.25, 0.7951]], "relaxed_in": "r²SCAN", "starting_structure": "a measured one from the Crystallography Open Database"}, "ground_state": {"method": "r²SCAN", "program": "dft", "energy_above_hull_meV_per_atom": 0, "magnetic_order": "none"}, "notes_on_the_results": {"notes": ["In this method it is a semimetal, whose few free carriers depend on how the Fermi level is smeared. Their plasma energy comes out about 1.2 eV (1.3 across c and 0.7 along c), which is too rough to count as a value, and the plasmon gets none either.", "Up to 8 eV, the mean ε₂ of the transitions between bands has a local peak of 22 at 2.1 eV. It is already over 1 at 0.3 eV, the lowest energy that is looked at, so no onset is given.", "The absorption of a small sphere of it in water has no strong, clear peak between 0.5 and 5 eV, but rises to 105 μm² per μm³ by 5 eV. The sphere's plasmon needs ε₁ near −3.5 and a small ε₂.", "From 3.06 eV to 3.46 eV, ε₁ is negative for one polarisation and positive for another. But to count as hyperbolic it has to be larger in size than ε₂ in both, and no such range is 0.05 eV wide. Within that stretch it comes nearest at 3.24 eV, where ε is 4.1 + 14i across c and −8.4 + 21i along c.", "The remaining notes are on the crystal's structure and ground state.", "Learned potentials relaxed some other structures of this formula and put them higher, and DFT didn't calculate them, so one may still be lower."]}, "run_times": {"this_property": ["r²SCAN single point with independent-particle optics (6 atoms, 384 k-points, 58 empty bands): 3.1 min on 4 vCPUs (AMD EPYC)."]}}